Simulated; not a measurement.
{"material": "amorphous Ge₄₇In₁₉Se₃₄", "nominal_atomic_percent": {"Ge": 47.0, "In": 19.0, "Se": 34.0}, "how_its_cells_were_made": "A learned potential (a NEP) cooled 6 melts of about 100 atoms (starting temperature 1200 K) at 0.7 K/ps, under 0.3 GPa, and another, PET-MAD, annealed them. VASP, in r²SCAN+rVV10 without spin, then relaxed each glass's atoms and volume at 0 K. The melts were cooled under a load, which was chosen to bring six trial glasses near their measured densities. So fast a quench leaves more disorder than a real glass has, and the composition may really crystallise or unmix.", "cell": "Number 3 of 6. One cell's values scatter about the glass's.", "atoms_in_the_cell": {"Ge": 46, "In": 18, "Se": 33}, "structure": {"method": "A learned potential's quench, last relaxed in r²SCAN+rVV10 by our DFT code.", "cubic_cell_side_angstrom": 13.635, "positions_angstrom": {"Ge": [[11.15, 7.89, 10.16], [13.34, 13.55, 3.89], [11.74, 4.0, 12.55], [7.67, 11.9, 12.91], [3.68, 1.67, 8.19], [12.38, 0.48, 9.72], [12.25, 0.32, 13.57], [6.17, 13.24, 11.55], [5.92, 13.48, 2.8], [8.83, 1.75, 0.58], [12.58, 6.15, 8.68], [13.28, 4.12, 3.81], [7.36, 5.85, 0.69], [11.98, 11.94, 1.24], [9.36, 6.66, 11.38], [0.28, 13.58, 6.31], [6.89, 1.62, 10.35], [11.22, 2.34, 0.73], [10.57, 3.53, 8.87], [12.87, 2.82, 9.27], [10.96, 10.38, 13.34], [10.39, 10.27, 9.6], [9.78, 4.18, 11.09], [11.67, 5.85, 0.52], [13.15, 8.88, 2.32], [0.44, 11.33, 2.43], [9.79, 1.47, 7.59], [11.7, 13.43, 7.45], [3.24, 6.28, 7.93], [11.41, 4.2, 2.3], [0.11, 7.28, 0.23], [8.88, 1.97, 11.78], [7.83, 3.67, 1.76], [9.72, 11.6, 11.58], [4.16, 8.79, 8.17], [0.94, 2.03, 3.4], [9.49, 6.89, 0.18], [8.11, 13.15, 1.45], [0.11, 3.99, 11.19], [10.76, 0.25, 11.59], [9.54, 9.07, 1.23], [0.19, 3.92, 7.31], [11.07, 11.04, 7.23], [10.1, 12.32, 2.75], [1.61, 2.0, 6.85], [2.67, 7.61, 1.35]], "In": [[5.92, 5.45, 4.66], [0.43, 6.15, 5.36], [4.04, 2.61, 10.65], [1.87, 11.64, 7.33], [5.96, 10.83, 5.92], [3.93, 3.35, 1.23], [5.73, 6.07, 12.23], [7.37, 1.35, 6.52], [1.18, 0.17, 13.01], [7.09, 9.41, 2.26], [9.93, 10.53, 4.76], [1.39, 6.36, 11.5], [5.09, 11.73, 9.72], [7.12, 4.55, 9.12], [12.97, 10.8, 10.05], [3.11, 5.32, 4.92], [4.19, 11.22, 0.33], [10.19, 4.89, 6.57]], "Se": [[7.28, 7.25, 10.41], [7.27, 12.93, 4.94], [10.97, 0.64, 3.86], [2.86, 10.27, 9.66], [1.01, 8.32, 4.08], [4.41, 0.03, 13.11], [3.56, 7.5, 12.62], [5.98, 6.96, 2.32], [8.05, 13.63, 8.81], [4.28, 13.09, 7.54], [6.29, 9.89, 13.07], [5.43, 2.97, 7.06], [7.71, 5.72, 6.57], [12.1, 3.07, 5.73], [1.86, 2.67, 12.19], [2.88, 2.4, 4.82], [2.44, 1.2, 1.71], [9.38, 4.37, 3.54], [4.26, 5.18, 9.92], [10.86, 8.41, 3.21], [13.28, 9.95, 7.54], [11.74, 7.04, 6.49], [7.68, 9.12, 4.9], [6.44, 9.87, 8.39], [2.3, 5.22, 2.04], [5.51, 3.35, 12.79], [12.58, 8.84, 12.13], [5.06, 11.04, 2.82], [0.83, 12.94, 10.28], [3.51, 9.77, 6.0], [5.95, 3.09, 3.13], [1.59, 11.14, 0.12], [1.21, 7.33, 8.93]]}}, "density": {"method": "The volume that VASP's r²SCAN+rVV10 gave after the learned potential's quench.", "known_error": "It was about 4% under the measured density in 32 chalcogenide glasses and films.", "g_per_cm3": 5.25}, "thermal_conductivity": {"method": "Calculated by the harmonic theory of Allen and Feldman, in r²SCAN+rVV10 without spin, by our plane-wave PAW DFT code. That relaxed the cell's atoms again at its volume, to 0.003 eV/Å, and found its force constants by perturbation theory, at 300 eV and Γ. They were interpolated to 4×4×4 wavevectors, with the long-ranged forces of the Born charges. A mode's diffusivity sums its couplings to the others by the heat flux, and we gave that sum's delta function a Gaussian's standard deviation of 0.47 meV, which is four spacings of the lower half of the modes. The modes have Bose–Einstein statistics, and the structure is frozen at every temperature. Anharmonicity, the long free paths of sound waves, any electrons' heat and a film's interfaces are left out.", "known_error": "It usually reads low, and it failed its check on changes. For about 35 chalcogenide glasses and films at room temperature, it gave a median of about 0.75 of the measured value, and 0.6 to 1.15 for eight in ten. Most bulk selenides read about 0.7, as did Ge₂Sb₂Te₅, the best-measured film, while one laboratory's films and two Te-rich glasses mostly read high. It followed the changes among bulk Ge–Ga–Se glasses, but among like tellurides it did worse than assuming none. Other temperatures are unchecked, and many such glasses soften or crystallise below 600 K.", "at_300_k_w_per_m_k": 0.228, "along_x_y_and_z_at_300_k_w_per_m_k": [0.232, 0.216, 0.236], "by_temperature_w_per_m_k": {"100 K": 0.197, "150 K": 0.215, "200 K": 0.222, "250 K": 0.226, "300 K": 0.228, "400 K": 0.23, "500 K": 0.231, "600 K": 0.232}}, "dielectric_response": {"method": "Perturbation theory in r²SCAN+rVV10 by our DFT code, on one shifted k-point, with the ions' part from the harmonic modes at Γ. One soft mode can dominate that part in a cell.", "known_error": "These weren't checked against measurements, and defect levels in a quenched cell's gap can inflate them. In 99 chalcogenide cells the electronic constant was a median 6% above that of a method in VASP, and the static one 9%. In this cell, the program warned that the k-points may be too few for this response.", "electronic_dielectric_constant": 17.8, "static_dielectric_constant": 29.6, "mean_born_charges_e": {"Ge": 0.62, "In": 3.01, "Se": -2.5}}, "run_times": ["r²SCAN+rVV10 relaxation, perturbation theory with a field and Allen–Feldman sums in our DFT code (97 atoms): 768 s on 16 vCPUs (AMD EPYC)."]}